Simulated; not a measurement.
{"formula": "Ba2LaAg6", "space_group": "P6/mmm", "property": "orbital make-up of the electronic states", "method": {"name": "r²SCAN, with Löwdin's projections of the states", "program": "our DFT code", "known_error": "In our tests on 61 crystals, our DFT code and VASP agreed within 0.05 eV on a centre and 1 point on a share nine times in ten, but another choice of orbitals often changes a share by 10 to 60% of itself, and typically moves a centre by 0.1 eV, or by 0.3 for an early metal's d and 0.7 for a metal's p."}, "notes": ["Our DFT code projects the states on free atoms' orbitals, made orthogonal by Löwdin's method, and our own script averages over energy, so counts and shares are approximate.", "A shell's centre is the mean energy of the middle 80% of its filled states, over all its element's atoms, and its marks are the means around their 10% and 90% points. Its count includes its share of the bonds, so a formally empty shell has one too.", "Energies are from the Fermi level, and states are counted down to −12 eV, or −17 for Ba 5p and La 5d. A shell may have gaps between its marks, so its centre is a mean and needn't be a level. Weight in a distant band can pull a mark far out, and the centre too.", "Densities of states are of both spins, and are converged to about 5%, except beside narrow peaks and in dips. Those at the Fermi level are averaged over about 0.1 eV, so beside a steep edge they take in its tail.", "The rest of the states lies in shells that aren't named, such as most elements' outer s, or in no orbital, as between the atoms. Most metals' empty p shells aren't projected on, so their neighbours' counts and shares take in part of that weight.", "The empty d shell of Ba is projected on for the shares, and not for the counts.", "The d shells of Ba and La are wide enough to take in part of the neighbours' states, so their weight in the filled states and at the Fermi level can be too high.", "The f shell of La is empty in the free atom, so its count is mixed in from other states, and its weight in the filled states and at the Fermi level depends much on the projection.", "These states are calculated without spin–orbit coupling, which would split Ba 5p."], "values": {"filled_shells": {"Ba 5p": {"electrons_per_atom": 6.0, "centre_eV": -14.06, "lower_mark_eV": -14.3, "upper_mark_eV": -13.9}, "La 5d": {"electrons_per_atom": 2.2, "centre_eV": -1.99, "lower_mark_eV": -5.3, "upper_mark_eV": -0.2}, "La 4f": {"electrons_per_atom": 0.1, "centre_eV": -1.76, "lower_mark_eV": -5.3, "upper_mark_eV": -0.1}, "Ag 4d": {"electrons_per_atom": 9.9, "centre_eV": -4.99, "lower_mark_eV": -5.7, "upper_mark_eV": -4.2}}, "states_at_the_fermi_level_per_eV_per_atom": 0.67, "mean_states_per_eV_per_atom_in_ranges_from_the_fermi_level": {"−1.5 to 0 eV": 0.34, "−0.3 to 0 eV": 0.45, "0 to 0.3 eV": 0.68, "0 to 1.5 eV": 1.63}, "shares_at_the_fermi_level_percent": {"Ba 5d": 29, "La 5d": 29, "Ag 4d": 3, "La 4f": 3, "the rest": 35}, "states_at_the_fermi_level_per_eV_per_atom_of_its_element": {"Ba 5d": 0.88, "La 5d": 1.73, "La 4f": 0.2, "Ag 4d": 0.034}}, "structure": {"cell": {"a": 8.395, "c": 4.099}, "sites": [["Ba", "2c", "1/3", "2/3", 0], ["La", "1a", 0, 0, 0], ["Ag", "6k", 0.3287, 0, 0.5]], "relaxed_in": "r²SCAN", "starting_structure": "a calculated one from the Alexandria database"}, "ground_state": {"method": "r²SCAN", "program": "our DFT code", "energy_above_hull_meV_per_atom": 35, "magnetic_order": "none"}, "notes_on_the_results": {"notes": ["Within 1.5 eV of the Fermi level the density of states, per eV and atom and averaged over about 0.1 eV, is highest (4.67) at +1.30 eV. It stays above half of that from +1.18 to +1.48 eV. Within 1.5 eV of the Fermi level it is lowest (0.28) at −0.45 eV."]}, "run_times": {"this_property": ["Our DFT code, r²SCAN single point with density of states, 2 runs (9 atoms, 225 k-points, 1,296-point k-mesh for the density of states): 12 to 15 s each on 16 vCPUs (AMD EPYC).", "Of these, the runs added for the analysis of the shells (methods run: r²SCAN) used 3.2 vCPU-minutes.", "Of these, the runs added for the analysis of the Fermi level (methods run: r²SCAN) used 4.0 vCPU-minutes.", "A calculation may also rest on runs that weren't added for it."]}}